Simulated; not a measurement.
{"formula": "Bi2O2S", "space_group": "P-3m1", "property": "refractive index and optical absorption", "method": {"name": "r²SCAN by independent particles, moved to HSE06's gap, without excitons, local fields, phonons or spin–orbit coupling", "program": "dft", "known_error": "In our tests on 54 crystals with direct gaps over 1.2 eV, it missed the refractive index measured below the gap by 3% on average, while Abbe numbers were about a quarter too high, and absorption near the edge was often only half the measured."}, "notes": ["If p, d or f levels of Bi form a band edge, spin–orbit coupling mixes them, which can shrink the spread between polarisations.", "The onsets share the error of HSE06's gap. In our tests on 56 compounds of Tl, Pb or Bi, HSE06 without spin–orbit coupling missed the measured gap by 0.5 eV on average, and was usually too wide.", "Coordinates of k are in the reciprocal axes of the conventional cell.", "The remaining notes are on the crystal's structure and ground state.", "Without spin–orbit coupling, the gap in r²SCAN of a compound of Pb, Bi or Po can be far wider than the real one, as it is in PbTe and Bi₂Te₃.", "With spin–orbit coupling a gap in r²SCAN is usually too narrow, so it needn't be nearer the real one than the gap without."], "caution": "Some of these results are doubtful; see the notes after them.", "structure": {"cell": {"a": 3.964, "c": 6.794}, "sites": [["Bi", "2d", "1/3", "2/3", 0.2788], ["O", "2d", "1/3", "2/3", 0.6205], ["S", "1a", 0, 0, 0]], "relaxed_in": "r²SCAN", "starting_structure": "a calculated one from the Open Quantum Materials Database"}, "values": {"refractive_index_at_long_wavelengths": 2.99, "electronic_permittivity": 8.93, "refractive_index_at_589_nm": 3.31, "refractive_index_at_589_nm_by_polarisation": {"across c": 3.3, "along c": 3.34}, "birefringence_at_long_wavelengths": 0.044, "birefringence_at_589_nm": 0.031, "abbe_number": null, "onset_of_direct_absorption_at_1_per_μm_eV": 2.83, "onset_above_band_gap_eV": 0.46, "onset_of_direct_absorption_at_10_per_μm_eV": 3.09, "direct_absorption_at_589_nm_per_μm": 0, "efficiency_of_an_ideal_solar_cell_0.5_μm_thick_by_direct_absorption_percent": 5.3}, "ground_state": {"method": "r²SCAN", "program": "dft", "energy_above_hull_meV_per_atom": 40, "magnetic_order": "none"}, "notes_on_the_results": {"notes": ["Every transition is moved up by 0.49 eV, which makes the least direct gap 2.83 eV, as in HSE06. The band gap in HSE06 is 2.37 eV, and without phonons nothing is absorbed between the two.", "The transition across r²SCAN's least direct gap, at a point near k = (0.22, 0.22, 0), is allowed: its Kane energy 2|p|²/m is 1.34 eV, as a mean over polarisations (2.0 across c and 0.00 along c).", "Some polarisation reaches 1 per μm at 2.83 eV, and at 2.93 eV all of them do, a spread of 0.10 eV. By axis, it is first reached at 2.83 eV across c and 2.93 eV along c.", "Up to 10 eV, the mean ε₂, smoothed, has peaks of 15 at 4.1 eV, 16 at 5.2 eV and 3.9 at 9.1 eV.", "The mean index rises by 0.3370 from 656 to 486 nm, for an Abbe number of 6.9, which doesn't count, since with phonons the crystal would absorb some of that light across its indirect gap.", "Sunlight (AM1.5G) offers 7.9 mA/cm² above the band gap of 2.37 eV, of which a film 500 nm thick on a mirror, with no reflection at its front, absorbs 2.8 by direct transitions. With only the radiative loss of a perfect absorber with that gap, a film's efficiency would be 5.3%. With so indirect a gap a real film also absorbs with a phonon's help, as silicon does, and could be far more efficient.", "Spin–orbit coupling, which is left out, narrows the least direct gap by 0.91 eV, and may move the onsets by as much. The absorption at 589 nm could then be much stronger. A solar cell's efficiency could be far from this one.", "The remaining notes are on the crystal's structure and ground state.", "The crystal lies 40 meV per atom above another structure of this formula, one from the Materials Project in space group Pnnm."]}, "run_times": {"this_property": ["HSE06 single point with band energies (5 atoms, 144 k-points, bands at 6 k-points): 13 s on 16 vCPUs (AMD EPYC).", "r²SCAN single point with independent-particle optics, 2 runs (5 atoms, 196 k-points): 7 s (1 k-point for the optics, 9 empty bands) and 33 s (19 empty bands) on 4 vCPUs (AMD EPYC).", "Together these used 6.1 vCPU-minutes."]}}